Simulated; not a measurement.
{"formula": "Ba4Au3Ge20", "space_group": "Pm-3n", "property": "sound speeds, the Debye temperature, and rough estimates of the thermal conductivity", "method": {"name": "Christoffel's equation for sound, starting from the crystal as relaxed in PBEsol", "program": "dft", "run_in": "PBEsol", "by_quantity": ["Debye temperature, longitudinal speed of sound, transverse speed of sound: PBEsol, from the elastic constants"], "in_general": "The elastic constants, from strained cells in the ground state's own method, give the speeds and the Debye temperature. Cahill's model gives the conductivity of a glass, and Slack's formula a rough one for the crystal, with no scattering calculated and the anharmonicity guessed from Poisson's ratio. In our test on 51 measured crystals, with r²SCAN's elastic constants, Slack's was typically off by a factor of 2.6, either way. The ground state's own program gives the stresses. Our own scripts fit the elastic constants to them, and apply the published formulas."}, "caution": "Some of these results are doubtful; see the notes after them.", "values": {"longitudinal_sound_speed_of_a_polycrystal_in_km/s": 3.82, "shear_sound_speed_of_a_polycrystal_in_km/s": 1.94, "Debye_mean_of_the_sound_speeds_in_km/s": 2.17, "highest_sound_speed_in_any_direction_in_km/s": 3.95, "lowest_sound_speed_in_any_direction_in_km/s": 1.7, "acoustic_impedance_of_a_polycrystal_in_MRayl": 26.3, "Debye_temperature_from_the_elastic_constants_in_K": 227, "least_lattice_thermal_conductivity_at_300_K_by_Cahill's_model_in_W/(m_K)": 0.5, "lattice_thermal_conductivity_at_300_K_by_Slack's_formula_in_W/(m_K)": null}, "structure": {"cell": {"a": 10.779}, "sites": [["Ba", "2a", 0, 0, 0], ["Ba", "6c", 0.25, 0, 0.5], ["Au", "6d", 0.25, 0.5, 0], ["Ge", "16i", 0.1831, 0.1831, 0.1831], ["Ge", "24k", 0, 0.1168, 0.3094]], "relaxed_in": "PBEsol", "starting_structure": "a calculated one from the Materials Project"}, "notes_on_the_results": {"notes": ["Sound, from the elastic constants by the DFT code's PBEsol: in a polycrystal 3.82 km/s lengthwise and 1.94 in shear, from a bulk modulus of 65.7 GPa, a shear modulus of 26.0 GPa and a density of 6.88 g/cm³. Its acoustic impedance is 26.3 MRayl.", "The three waves' speeds in km/s are 3.66, 2.13 and 2.13 along a. Over all directions they range from 1.70 to 3.95.", "Debye temperature: 227 K, from a mean speed of 2.17 km/s, which is over the single crystal's directions and weights the slowest waves most.", "Cahill's model gives 0.50 W/(m K) at 300 K for the conductivity that its lattice would have as a glass, which is roughly the least that it could have.", "In PBEsol it is a metal, whose electrons carry and scatter heat, so Slack's estimate is left out.", "A strain moves atoms by up to 0.09 Å, so a constant may depend on the strain's size."]}, "run_times": {"this_calculation": ["PBEsol relaxation in a fixed cell for the elastic constants, 3 runs (54 atoms, 7×7×7 k-mesh): from 97 s (2 steps) to 48 min (8 steps) on 16 vCPUs, summing to 85 min.", "PBEsol single point for the elastic constants (54 atoms, 7×7×7 k-mesh): 43 s on 16 vCPUs (AMD EPYC).", "Together these used 23 vCPU-hours."]}}